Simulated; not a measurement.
{"formula": "Nb2AuAl3", "space_group": "P6_3/mmc", "property": "plasma frequency and Fermi velocity", "method": {"name": "r²SCAN", "program": "The DFT code and BoltzTraP2 26.3.1", "known_error": "In our tests on 28 metals, its plasma frequencies missed the measured ones by 13% in the median and were mostly too high, most of all in the magnets Fe and FeSn, at 1.7 and 2.6 times the measured."}, "notes": ["BoltzTraP2 interpolated the bands from 585 irreducible k-points. The sums over the Fermi surface are at 300 K, without spin–orbit coupling. The plasma frequency is Drude's, unscreened. All electrons are taken to have one mean free path λ, which isn't calculated. Correlations that make electrons heavier are left out."], "values": {"plasma_frequency_eV": 2.54, "rms_fermi_velocity_1e5_m_per_s": 3.82, "resistivity_times_mean_free_path_1e-16_ohm_m2": 30.6, "lowest_plasma_frequency_eV": 1.95, "highest_plasma_frequency_eV": 3.44, "resistivity_times_mean_free_path_along_best_axis_1e-16_ohm_m2": 17.0, "resistivity_times_mean_free_path_along_worst_axis_1e-16_ohm_m2": 51.0}, "structure": {"cell": {"a": 5.213, "c": 8.15}, "sites": [["Nb", "4f", "1/3", "2/3", 0.0732], ["Au", "2a", 0, 0, 0], ["Al", "6h", 0.8276, 0.6552, 0.25]], "relaxed_in": "r²SCAN", "starting_structure": "a calculated one from the Open Quantum Materials Database"}, "ground_state": {"method": "r²SCAN", "program": "dft", "energy_above_hull_meV_per_atom": 0, "magnetic_order": "none"}, "notes_on_the_results": {"notes": ["The plasma frequency is 1.95 eV in the ab plane and 3.44 along c, with a root mean square of 2.54. On their own k-mesh, these sums have 0.27 states per eV and atom at the Fermi level.", "The resistivity times λ is 51.0 × 10⁻¹⁶ Ω m² in the ab plane and 17.0 along c, with a harmonic mean of 30.6."]}, "run_times": {"this_property": ["r²SCAN single point with band energies (12 atoms, 320 k-points, bands at 48 k-points): 20 s on 4 vCPUs (AMD EPYC).", "r²SCAN single point with band energies, 6 runs (12 atoms, 320 k-points): from 8 s (bands at 105 k-points) to 30 s (bands at 585 k-points) on 16 vCPUs (AMD EPYC), summing to 88 s.", "BoltzTraP2, band interpolation and Boltzmann transport, 4 runs (12 atoms, 4 bands): from 3 s (48 irreducible k-points) to 5 s (585 irreducible k-points) on 4 vCPUs (Intel Xeon), summing to 15 s.", "Together these used 26 vCPU-minutes."]}}